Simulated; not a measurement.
{"formula": "Ni2ZrSn", "space_group": "Fm-3m", "property": "relaxed structure and ground state", "method": {"name": "OFR2", "program": "VASP 6.6.1", "in_general": "The crystal is relaxed with density functional theory in VASP, a plane-wave PAW code, using OFR2, a meta-GGA functional that takes the density's Laplacian in place of the orbitals' kinetic energy, with spin. DFT starts from a learned potential's guess (PET-MAD or PET-OMat) where that lies near the starting structure, and from the starting structure too where the guess goes far. A few collinear magnetic orders are tried wherever a moment survives, and the relaxation keeps the starting symmetry unless such an order lowers it. All this is at 0 K, for perfectly ordered crystals, without zero-point energy, spin–orbit coupling, a Hubbard U or long-range dispersion forces. VASP gives the energies, forces and stresses, and our own optimiser moves the atoms and the cell, with the stress corrected for the finite cutoff. In our tests 14 of 17 magnets with up to four atoms gave a result, for 4 to 38 core-hours each, and most larger ones hadn't after three hours on 16 CPUs. Its stress missed its energy's slope by enough to move the volumes of elemental H, Mn and Fe by 4 to 5%, and its forces on Zr were noisy by up to 0.08 eV/Å. Two elements that it doesn't take here converged in it to energies that seem too low by over 0.1 eV per atom, and a compound could do the same.", "caveats": ["In our tests this functional took one or more elements, which it isn't run on, to energies that seem too low by over 0.1 eV per atom. A compound could do the same."]}, "values": {"volume_Å3_per_atom": 15.25, "density_g_per_cm3": 8.91, "formation_energy_eV_per_atom": -0.506, "band_gap_eV": 0.0, "magnetic_order": "none"}, "structure": {"cell": {"a": 6.249}, "sites": [["Ni", "8c", 0.25, 0.25, 0.25], ["Zr", "4a", 0, 0, 0], ["Sn", "4b", 0.5, 0.5, 0.5]], "relaxed_in": "OFR2", "starting_structure": "a measured one from the Crystallography Open Database", "before_relaxation": {"space_group": "Fm-3m", "cell": {"a": 6.276}, "sites": [["Ni", "8c", 0.25, 0.25, 0.25], ["Zr", "4a", 0, 0, 0], ["Sn", "4b", 0.5, 0.5, 0.5]]}}, "measured": ["Measured at an unlisted temperature: a = 6.276 Å (Journal of Magnetism and Magnetic Materials 30, 374, 1983; COD 1539558). The relaxed volume is 1.3% smaller."], "notes_on_the_results": {"notes": ["Relaxed Ni₂ZrSn: space group Fm-3m, 4 atoms in the primitive cell, 15.25 Å³ per atom, 8.91 g/cm³", "Neighbours: Ni has 4 Sn at 2.71 Å, 4 Zr at 2.71 Å and 6 Ni at 3.12 Å. Zr has 8 Ni at 2.71 Å and 6 Sn at 3.12 Å. Sn has 8 Ni at 2.71 Å and 6 Zr at 3.12 Å.", "Formation energy: −0.506 eV per atom, from ferromagnetic fcc Ni (space group Fm-3m), hcp Zr (space group P6_3/mmc) and grey Sn (space group Fd-3m).", "Magnetism: no moments. No lower state came from starting with parallel spins.", "Band gap (OFR2): none, so it is a metal. The density of states at the Fermi level, averaged over about 0.1 eV, is 0.54 per eV per atom."]}, "run_times": {"this_calculation": ["VASP, OFR2 single point, 4 runs (4 atoms, light settings): from 9.1 min (7×7×7 k-mesh) to 18 min (7×7×7 k-mesh, spin-polarised) on 4 vCPUs, summing to 53 min.", "The learned potential PET-OMat, finite-difference Hessian to precondition DFT's relaxation, 2 runs (4 atoms): 10 s each on 4 vCPUs.", "VASP, OFR2 relaxation (4 atoms, 7×7×7 k-mesh, 5 steps): 25 min on 4 vCPUs (AMD EPYC).", "VASP, OFR2 relaxation (4 atoms, 12×12×12 k-mesh, 3 steps): 29 min on 16 vCPUs (AMD EPYC).", "VASP, OFR2 single point with band energies (4 atoms, 9×9×9 k-mesh, bands at 72 k-points): 27 min on 4 vCPUs (AMD EPYC).", "Together these used 15 vCPU-hours."]}}